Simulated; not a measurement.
{"formula": "Rb3AuS2", "space_group": "R-3c", "property": "electric field gradients and quadrupole couplings", "method": {"name": "r²SCAN+rVV10", "program": "dft", "known_error": "These runs use's own PAW data, which differ from the ground state's."}, "notes": ["The gradients are for atoms at rest. Vzz is the tensor's principal value of largest size. A coupling is the size of eQVzz/h, for the isotope's tabulated quadrupole moment Q (Stone, IAEA, INDC(NDS)-0833, 2021).", "Spin–orbit coupling is left out, which can move the gradients at and beside Au. In our tests it moved some heavy elements' by next to nothing, and Bi's in Bi₂Se₃ by over half.", "The remaining notes are on the crystal's structure and ground state.", "The gap in r²SCAN+rVV10 is typically 20 to 30% too narrow, by our tests."], "caution": "Some of these results are doubtful; see the notes after them.", "values": {"sites": {"Rb": {"Vzz_1e21_V_per_m2": 2.89, "asymmetry": 0.96, "isotope": "87Rb", "quadrupole_coupling_size_MHz": 9.32, "highest_NQR_line_MHz": 5.33}, "Au": {"Vzz_1e21_V_per_m2": -60.8, "asymmetry": 0.0, "Vzz_axis": "along c (towards a neighbouring S)", "isotope": "197Au", "quadrupole_coupling_size_MHz": 805, "highest_NQR_line_MHz": 402}, "S": {"Vzz_1e21_V_per_m2": 10.4, "asymmetry": 0.0, "isotope": "33S", "quadrupole_coupling_size_MHz": 17.5, "highest_NQR_line_MHz": 8.74}}}, "structure": {"cell": {"a": 8.958, "c": 17.973}, "sites": [["Rb", "18e", 0.2836, 0, 0.25], ["Au", "6b", 0, 0, 0], ["S", "12c", 0, 0, 0.1288]], "relaxed_in": "r²SCAN+rVV10", "starting_structure": "a calculated one from the Open Quantum Materials Database"}, "ground_state": {"method": "r²SCAN+rVV10", "program": "dft", "energy_above_hull_meV_per_atom": 0, "magnetic_order": "none"}, "notes_on_the_results": {"notes": ["By Löwdin's projections in the DFT code, Au's d orbitals hold 9.69 electrons, and dxy + dx²−y² − (dxz + dyz)/2 − dz² is +0.27, with z along the axis of Vzz. These counts move charge from anions to cations, so they compare only between sites with like neighbours, and to about 0.03 electron. A positive imbalance makes Vzz more positive, but uneven p orbitals, which aren't counted, often outweigh it.", "The gradient at Au is less sure than the known error says. Those of linear gold(I) were 11 to 38% too small, and those of square-planar gold(III) up to 1.9 mm/s off, most of all where the measured one is near zero.", "Where the asymmetry is near 1, Vzz's sign and axis say little."]}, "run_times": {"this_property": ["r²SCAN+rVV10 single point with electric field gradients (12 atoms, 5×5×5 k-mesh): 20 s on 4 vCPUs (Intel Xeon).", "r²SCAN+rVV10 single point (12 atoms, 5×5×5 k-mesh): 31 s on 4 vCPUs (Intel Xeon).", "Together these used 3.4 vCPU-minutes."]}}